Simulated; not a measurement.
{"material": "amorphous SiO₂/largely crystalline HfO₂ with an oxide layer of 50% C and 50% Y", "family": "dipole layers between amorphous silica and largely crystalline hafnia", "design": {"dopant": "Y", "codopant": "C", "share": 50}, "added_cations_1e14_per_cm2": {"C": 3.63, "Y": 3.63}, "method": "Learned potentials made this structure. NEP89 quenched the two films, and PET-MAD relaxed them, and then, with every mass set to 25 u, melted the middle of the stack at 5000 K, held it at 3200 K for 4.5 ps, cooled it to 1400 K in 9 ps and then to 100 K, and relaxed it. r²SCAN at 500 eV (PAW, Γ point, dipole correction) then relaxed it for up to 12 steps, towards 0.12 eV/Å. Atoms tagged 0 stayed where the potentials put them, and those tagged 2 moved as one body. The undoped stacks' and crystalline oxides' values were calculated beforehand in the DFT code, with the same PAW files. A threshold shift is the vacuum step of a blank, which is the same stack with a layer of HfO₂, less this stack's. In trials with C alone, no chain of bonds joined the silica to the hafnia in 12 of 16 cells. The shift of such a cell is that of two separate faces with the oxide between them, and not of a bonded gate stack. About half of the carbon was free CO₂.", "check_against_measurements": "This method missed its check: for six elements, differences between mean shifts were 0.32 V off, where 0.25 was allowed and predicting no change gives 0.44. That supports a large change's direction, and not its size. The other quantities are unchecked. No measured shift was compared for C. Measured with Y alone, in other stacks: −0.14 V for 0.1 nm of its oxide, and −0.22 V for 0.7 nm (Zheng et al., IEEE Transactions on Electron Devices, 2022).", "limits": "There is no silicon channel, gate metal or fixed charge, and the layer was put at the interface by hand. The potentials have no explicit long-range electrostatics. PET-MAD's energies favour large dipoles more than r²SCAN's do, so it probably exaggerates differences between layers. The slab's free faces can set its gap. The melt's height is fixed by an assumed volume for each oxide, which the added thickness mostly repeats.", "note": "This is one small glass. Its step scatters from glass to glass by 0.6 to 1.2 V, depending on the layer, so only the mean of many is a prediction. A state's shares are as the DFT code divides it among the atoms, and another division would give other shares.", "zero_of_the_shifts": "The blank only adds HfO₂ to HfO₂, which should shift nothing, yet its vacuum step lies 0.26 ± 0.05 V from that of the stack with no layer, for an unknown cause. So the zero of these shifts is unsure by about that much, and those from the blank were mostly more negative than the measured ones.", "threshold_shift_of_all_cells_V": {"mean": -0.481, "standard_error": 0.088, "cells": 124, "mean_from_the_stack_with_no_layer": -0.215}, "r2SCAN": {"vacuum_step_hafnia_less_silica_eV": 0.592, "slab_gap_eV": 3.489, "highest_filled_state_shares": {"O": 0.96, "Si": 0.0, "Hf": 0.04, "C": 0.0, "Y": 0.0}, "lowest_empty_state_shares": {"O": 0.69, "Si": 0.29, "Hf": 0.01, "C": 0.0, "Y": 0.02}, "threshold_shift_V": -1.59, "largest_force_left_eV_per_angstrom": 2.154, "dopants": {"C": {"effective_coordination_number": 2.57, "oxygen_bond_angstrom": 1.248, "share_of_its_oxygens_on_Si": 0.09, "share_of_its_oxygens_on_Hf": 0.45}, "Y": {"effective_coordination_number": 5.31, "oxygen_bond_angstrom": 2.257, "share_of_its_oxygens_on_Si": 0.32, "share_of_its_oxygens_on_Hf": 0.58}}, "Si_O_Si_bridges": 44, "oxygens_on_one_Si": 8, "O_O_bonds": 0}, "structure_from_the_learned_potentials": {"cell_angstrom": [10.5, 10.5, 30.0], "elements": "O O Si Si Si Si O Si O O O Si O O O O O O O O Si Si Si Si O O O O O O O Si O O O O O O Si O Si O O O Si Si Si Si O O Si Si Si O O O Si O O O O O O Si Si Si O O O O O O Hf O O O Hf O Hf O O Hf Hf O Hf O O O O Hf O Hf Hf O O O O O O O O O O O O O O O O Hf O O Hf Hf O Hf O O O O Hf Hf Hf O Hf Hf Hf Hf O O O O O O Hf O O O O Hf Hf O O Hf O C Y O O O C O O O Y O O O C C O Y Y O O O", "tags": "0100001111100111010100100100001000100110110110111110111110110001001100001121112222212221222111221122212121111112122221121212122112112221121121211111111111111111111111", "positions_angstrom": [[1.488, 1.186, 7.102], [3.342, 1.502, 9.858], [5.208, 3.607, 6.446], [2.001, 6.512, 8.667], [0.108, 1.765, 7.796], [2.524, 10.424, 6.876], [1.305, 3.264, 10.816], [7.646, 0.137, 12.546], [7.196, 3.938, 12.982], [9.495, 5.024, 13.894], [6.056, 0.396, 12.321], [10.142, 4.735, 8.096], [2.964, 9.984, 8.395], [8.645, 7.947, 10.662], [4.302, 9.778, 10.67], [5.563, 8.307, 12.455], [0.076, 7.246, 5.302], [9.4, 7.133, 13.122], [6.92, 10.474, 6.314], [6.902, 6.57, 14.006], [5.449, 0.636, 6.648], [6.545, 5.991, 6.587], [6.205, 5.069, 13.757], [3.738, 6.014, 6.311], [5.057, 3.62, 8.062], [6.654, 3.856, 10.192], [7.717, 6.801, 5.832], [5.443, 2.107, 5.969], [2.614, 6.814, 5.478], [1.752, 9.341, 5.944], [2.227, 7.266, 10.067], [5.653, 4.68, 9.125], [9.348, 0.839, 7.287], [1.266, 7.563, 7.67], [8.241, 10.448, 11.052], [9.539, 5.99, 7.276], [3.376, 6.123, 7.896], [1.52, 8.038, 12.444], [10.245, 3.105, 10.369], [9.103, 8.836, 6.417], [4.882, 9.778, 12.238], [10.444, 1.789, 9.415], [10.342, 3.314, 7.316], [2.252, 1.242, 12.209], [7.716, 4.073, 11.407], [9.23, 7.217, 6.231], [4.016, 4.919, 11.603], [6.508, 8.127, 13.772], [4.507, 5.292, 10.096], [9.448, 4.244, 9.466], [2.659, 2.347, 11.112], [4.172, 0.146, 9.273], [1.64, 6.756, 11.519], [9.037, 3.062, 11.491], [8.068, 5.633, 11.339], [0.166, 6.146, 11.162], [9.202, 6.718, 11.5], [7.96, 9.428, 8.511], [3.8, 3.325, 11.684], [10.415, 9.606, 9.804], [6.523, 4.466, 6.02], [3.907, 4.44, 5.883], [3.986, 0.092, 6.128], [8.841, 9.404, 9.938], [1.427, 7.761, 6.054], [8.323, 10.082, 7.085], [5.642, 4.412, 15.062], [2.623, 5.606, 12.019], [5.176, 6.732, 6.12], [1.083, 5.178, 8.707], [6.45, 5.825, 8.238], [5.37, 0.556, 8.268], [7.314, 4.263, 20.402], [0.458, 2.866, 13.618], [7.477, 4.241, 22.876], [10.086, 1.644, 15.641], [1.304, 1.247, 14.187], [8.963, 9.817, 16.48], [7.478, 8.022, 24.254], [0.482, 6.775, 22.673], [3.977, 4.247, 22.885], [5.728, 5.358, 23.159], [3.975, 8.025, 24.26], [7.094, 9.943, 19.117], [5.728, 0.114, 23.167], [0.477, 4.246, 22.885], [9.227, 1.476, 24.647], [5.669, 0.106, 21.017], [2.226, 1.481, 24.654], [3.977, 2.777, 24.278], [5.727, 1.478, 24.645], [1.214, 8.725, 20.17], [7.449, 1.105, 20.375], [9.255, 0.312, 21.001], [2.227, 9.173, 24.691], [2.227, 3.926, 24.698], [2.146, 2.638, 20.411], [8.225, 3.544, 15.987], [9.224, 3.921, 24.696], [0.48, 9.5, 22.875], [3.97, 1.528, 22.692], [5.648, 5.26, 21.13], [2.226, 6.731, 24.638], [0.259, 10.385, 13.084], [7.476, 1.523, 22.69], [0.042, 7.027, 20.036], [8.256, 1.265, 13.468], [4.13, 4.806, 19.181], [3.251, 1.457, 15.277], [4.115, 6.439, 20.363], [9.117, 5.508, 20.867], [3.965, 6.776, 22.674], [7.181, 10.466, 17.192], [0.479, 8.023, 24.259], [5.729, 9.169, 24.686], [2.227, 0.119, 23.172], [7.477, 9.496, 22.868], [4.088, 2.491, 17.091], [5.983, 2.726, 20.411], [3.976, 9.5, 22.875], [9.096, 2.878, 14.301], [0.477, 2.776, 24.279], [3.826, 3.554, 20.678], [9.228, 6.726, 24.627], [0.139, 0.252, 17.106], [9.227, 5.357, 23.159], [2.227, 5.363, 23.163], [5.12, 9.397, 19.518], [5.656, 7.607, 19.736], [5.73, 3.923, 24.697], [1.895, 2.604, 16.579], [1.678, 0.026, 20.911], [5.725, 6.729, 24.625], [0.479, 1.528, 22.692], [7.477, 2.774, 24.275], [2.625, 5.248, 21.118], [7.394, 4.474, 18.489], [9.226, 9.166, 24.684], [0.747, 9.396, 18.471], [4.651, 10.376, 15.457], [9.229, 0.113, 23.168], [3.915, 10.044, 13.498], [7.476, 6.77, 22.671], [0.443, 1.619, 20.568], [5.118, 5.417, 12.629], [3.066, 2.261, 16.393], [9.981, 8.988, 14.507], [0.055, 1.639, 18.578], [5.835, 8.767, 15.089], [8.781, 2.801, 20.309], [9.645, 6.218, 14.147], [3.128, 8.26, 19.906], [10.001, 6.784, 15.203], [1.192, 10.057, 15.572], [9.286, 3.356, 17.906], [5.652, 6.242, 17.107], [7.576, 1.689, 18.082], [7.799, 9.181, 13.44], [9.992, 5.877, 19.946], [6.537, 6.969, 17.246], [6.179, 1.016, 15.726], [6.16, 3.44, 16.865], [1.406, 9.854, 11.296], [5.016, 9.882, 17.476], [7.427, 7.708, 17.341], [10.233, 5.112, 18.977]]}, "structure_after_r2SCAN": {"cell_angstrom": [10.5, 10.5, 30.0], "elements": "O O Si Si Si Si O Si O O O Si O O O O O O O O Si Si Si Si O O O O O O O Si O O O O O O Si O Si O O O Si Si Si Si O O Si Si Si O O O Si O O O O O O Si Si Si O O O O O O Hf O O O Hf O Hf O O Hf Hf O Hf O O O O Hf O Hf Hf O O O O O O O O O O O O O O O O Hf O O Hf Hf O Hf O O O O Hf Hf Hf O Hf Hf Hf Hf O O O O O O Hf O O O O Hf Hf O O Hf O C Y O O O C O O O Y O O O C C O Y Y O O O", "tags": "0100001111100111010100100100001000100110110110111110111110110001001100001121112222212221222111221122212121111112122221121212122112112221121121211111111111111111111111", "positions_angstrom": [[1.488, 1.186, 7.102], [3.402, 1.527, 9.794], [5.208, 3.607, 6.446], [2.001, 6.512, 8.667], [0.108, 1.765, 7.796], [2.524, 10.424, 6.876], [1.33, 3.252, 10.74], [7.589, -0.019, 12.444], [7.134, 3.881, 12.908], [9.445, 4.879, 13.813], [5.986, 0.207, 12.263], [10.142, 4.735, 8.096], [2.964, 9.984, 8.395], [8.698, 7.888, 10.588], [4.264, 9.683, 10.596], [5.584, 8.138, 12.396], [0.076, 7.246, 5.302], [9.342, 6.983, 13.055], [6.92, 10.474, 6.314], [6.891, 6.482, 14.023], [5.449, 0.636, 6.648], [6.545, 5.991, 6.587], [6.18, 4.979, 13.78], [3.738, 6.014, 6.311], [5.057, 3.62, 8.062], [6.634, 3.79, 10.134], [7.717, 6.801, 5.832], [5.443, 2.107, 5.969], [2.614, 6.814, 5.478], [1.752, 9.341, 5.944], [2.186, 7.264, 10.078], [5.653, 4.68, 9.125], [9.348, 0.839, 7.287], [1.266, 7.563, 7.67], [8.219, 10.401, 10.96], [9.539, 5.99, 7.276], [3.376, 6.123, 7.896], [1.327, 7.973, 12.417], [10.252, 3.079, 10.361], [9.103, 8.836, 6.417], [4.842, 9.573, 12.159], [10.437, 1.758, 9.411], [10.342, 3.314, 7.316], [2.333, 1.192, 12.089], [7.669, 4.026, 11.362], [9.23, 7.217, 6.231], [4.013, 4.923, 11.611], [6.57, 8.036, 13.698], [4.541, 5.324, 10.116], [9.452, 4.217, 9.454], [2.687, 2.344, 11.045], [4.172, 0.146, 9.273], [1.568, 6.691, 11.497], [9.0, 3.02, 11.45], [8.012, 5.584, 11.24], [0.131, 6.02, 11.113], [9.172, 6.636, 11.434], [7.96, 9.428, 8.511], [3.804, 3.331, 11.632], [10.443, 9.572, 9.728], [6.523, 4.466, 6.02], [3.907, 4.44, 5.883], [3.986, 0.092, 6.128], [8.875, 9.362, 9.896], [1.427, 7.761, 6.054], [8.323, 10.082, 7.085], [5.626, 4.298, 15.069], [2.609, 5.608, 12.006], [5.176, 6.732, 6.12], [1.083, 5.178, 8.707], [6.45, 5.825, 8.238], [5.37, 0.556, 8.268], [7.345, 3.844, 19.942], [0.456, 2.83, 13.331], [7.494, 3.881, 22.307], [10.095, 1.456, 15.348], [1.346, 1.311, 14.051], [9.049, 9.431, 15.933], [7.495, 7.662, 23.686], [0.499, 6.416, 22.105], [3.994, 3.887, 22.317], [5.745, 4.998, 22.59], [3.993, 7.665, 23.692], [6.754, 9.601, 18.41], [5.745, -0.246, 22.599], [0.495, 3.886, 22.316], [9.244, 1.116, 24.079], [5.703, -0.212, 20.491], [2.244, 1.121, 24.086], [3.994, 2.417, 23.71], [5.745, 1.118, 24.077], [1.031, 8.382, 19.885], [7.483, 0.656, 19.727], [9.295, -0.131, 20.385], [2.245, 8.813, 24.123], [2.244, 3.566, 24.13], [2.215, 2.272, 19.912], [8.143, 3.27, 15.648], [9.241, 3.562, 24.128], [0.497, 9.14, 22.307], [3.987, 1.168, 22.123], [5.63, 4.842, 20.555], [2.243, 6.371, 24.07], [0.302, 10.394, 12.886], [7.493, 1.164, 22.121], [-0.07, 6.685, 19.494], [8.123, 1.139, 13.35], [4.152, 4.461, 18.605], [3.434, 1.492, 14.84], [4.06, 6.081, 19.804], [9.111, 5.101, 20.333], [3.982, 6.416, 22.106], [7.22, 10.0, 16.564], [0.496, 7.663, 23.691], [5.747, 8.809, 24.118], [2.245, -0.241, 22.604], [7.495, 9.136, 22.3], [3.909, 2.366, 16.86], [6.016, 2.308, 19.658], [3.993, 9.14, 22.307], [9.081, 2.723, 14.03], [0.494, 2.416, 23.711], [3.891, 3.203, 20.102], [9.246, 6.366, 24.058], [0.11, -0.101, 16.791], [9.244, 4.997, 22.59], [2.244, 5.003, 22.595], [4.785, 9.121, 19.128], [5.509, 7.402, 19.351], [5.748, 3.563, 24.129], [1.87, 2.711, 15.832], [1.774, -0.297, 20.41], [5.743, 6.369, 24.057], [0.496, 1.168, 22.124], [7.494, 2.414, 23.707], [2.623, 4.862, 20.558], [7.452, 4.149, 18.055], [9.243, 8.807, 24.116], [0.547, 9.075, 18.174], [4.33, 10.168, 15.329], [9.246, -0.247, 22.6], [3.752, 9.689, 13.325], [7.493, 6.41, 22.103], [0.526, 1.282, 20.05], [5.066, 5.383, 12.689], [3.073, 2.273, 15.939], [10.335, 8.771, 14.134], [0.299, 1.414, 18.066], [5.992, 8.826, 15.011], [8.813, 2.387, 19.787], [9.776, 6.04, 14.026], [2.917, 7.857, 19.532], [10.424, 6.57, 14.943], [1.476, 10.006, 15.383], [9.353, 2.986, 17.45], [5.16, 6.45, 16.746], [7.913, 1.168, 17.569], [7.855, 9.02, 13.242], [9.975, 5.504, 19.417], [6.238, 6.862, 16.863], [5.921, 0.802, 15.7], [6.136, 2.998, 16.666], [1.477, 9.822, 11.191], [4.283, 9.507, 17.154], [7.322, 7.308, 16.943], [10.303, 4.73, 18.486]]}, "run_times": ["melt and quench of 2 cells with the learned potential PET-MAD, 64 runs (166 atoms): 2,106 to 6,745 s each on 4 vCPUs (AMD EPYC, Intel Xeon).", "r²SCAN relaxation, 125 runs (166 atoms): 161 to 999 s each on 16 vCPUs (AMD EPYC, Intel Xeon).", "HSE06 single point, 4 runs (166 atoms): 435 to 1,223 s each on 16 vCPUs (AMD EPYC, Intel Xeon)."]}